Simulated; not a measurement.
{"formula": "CrP4", "space_group": "C2/c", "property": "relaxed structure and formation energy", "method": {"name": "r²SCAN", "program": "dft", "known_error": "On magnetic metals in our tests, it missed measured formation enthalpies by 0.08 eV per atom and volumes by 2% on average. Its competing phases and elements may have used any of our builds. Put on one zero, their energies agreed within 0.13 meV per atom in nine of ten, but about one magnetic run in fifty ended in another state."}, "notes": ["A learned potential took the relaxation's first steps, and DFT finished it. No distortion of lower symmetry was looked for, except any that an order of spins or orbitals brings, so the crystal may be unstable against one.", "The hull is built from a list of measured and predicted phases of these elements, in the same method. Most of those were relaxed by a learned potential and then loosely by DFT, which in a few left the potential's cell as it was.", "In our tests the cohesive energies of 22 transition metals missed by 0.4 eV per atom on average, and a compound carries its elements' errors in proportion.", "The states at the Fermi level are averaged over about 0.1 eV.", "A label such as Cr1 counts that element's sites, in the structure's order.", "The formation energy is relative to antiferromagnetic bcc Cr and black P (measured enthalpies usually start from red P or else from white P, which lies higher).", "r²SCAN puts the magnetic metals Cr, Fe and Co too low in energy beside many of their compounds, so one that has been made can seem unstable, most of all where that element is among its competing phases. In our tests, the formation energies of CoSb, Co₂P, Zr₂Co, HfCo₂, FeGe, FeSi and Cr₃Si lay about 0.1 to 0.2 eV per atom above measured ones, but those of Pt's alloys with Cr or Fe (CrPt₃, FePt, FePt₃ and Fe₃Pt) lay about as far below.", "r²SCAN can give a metal moments that are too large, or that the real one lacks, and can choose the wrong order."], "caution": "Some of these results are doubtful; see the notes after them.", "structure": {"cell": {"a": 5.191, "b": 10.821, "c": 16.849, "beta": 95.53}, "sites": [["Cr", "4e", 0, 0.0235, 0.25], ["Cr", "8f", 0.1622, 0.1668, 0.0884], ["P", "8f", 0.0359, 0.4819, 0.9342], ["P", "8f", 0.055, 0.1739, 0.9472], ["P", "8f", 0.1273, 0.0074, 0.3894], ["P", "8f", 0.1423, 0.3213, 0.3999], ["P", "8f", 0.2052, 0.3212, 0.7722], ["P", "8f", 0.2065, 0.3666, 0.2732]], "relaxed_in": "r²SCAN", "before_relaxation": {"source": "a guess, made by putting other elements into another crystal's structure, and relaxing or resizing it with learned potentials", "space_group": "P-1", "cell": {"a": 5.181, "b": 5.968, "c": 16.58, "alpha": 89.12, "beta": 85.08, "gamma": 64.5}, "sites": [["Cr", "2i", 0.0038, 0.1744, 0.0929], ["Cr", "2i", 0.0242, 0.4357, 0.2433], ["Cr", "2i", 0.3659, 0.1226, 0.423], ["P", "2i", 0.0834, 0.5607, 0.6123], ["P", "2i", 0.1181, 0.1472, 0.9486], ["P", "2i", 0.1177, 0.8749, 0.7718], ["P", "2i", 0.134, 0.4897, 0.1086], ["P", "2i", 0.1686, 0.7455, 0.2705], ["P", "2i", 0.1926, 0.1906, 0.5564], ["P", "2i", 0.2117, 0.8231, 0.3995], ["P", "2i", 0.4256, 0.2446, 0.7743], ["P", "2i", 0.4455, 0.5324, 0.9348], ["P", "2i", 0.461, 0.8653, 0.0992], ["P", "2i", 0.4736, 0.1274, 0.2784], ["P", "2i", 0.4922, 0.5662, 0.5648]]}}, "values": {"formation_energy_eV_per_atom": -0.319, "energy_above_hull_meV_per_atom": 0, "cohesive_energy_eV_per_atom": 3.72, "band_gap_eV": 0.0, "states_at_fermi_level_per_eV_per_atom": 0.19, "unenhanced_sommerfeld_coefficient_mJ_per_K2_per_mol_of_atoms": 0.44, "density_g_per_cm3": 3.72, "volume_Å3_per_atom": 15.7, "magnetic_order": "ferrimagnetic", "kind_of_order_is_decided_in_this_method": true, "net_moment_μB_per_formula_unit": 0.48, "dimensions_of_bonding": 3, "is_polar": false, "nearest_neighbours_Å": {"P–P": 2.18, "Cr–P": 2.3}, "neighbours": {"Cr1 and Cr2": "6 P at 2.30 to 2.39 Å [CrP₆ octahedron, angles 79 to 95°]", "P1 and P4": "3 P at 2.18 to 2.32 Å and 1 Cr at 2.30 to 2.32 Å", "P2, P3 and P5": "2 P at 2.18 to 2.24 Å and 2 Cr at 2.33 to 2.39 Å", "P6": "3 P (1 at 2.21, 1 at 2.23 and 1 at 2.25 Å) and 1 Cr at 2.34 Å"}, "shortest_distances_of_other_pairs_Å": {"Cr–Cr": 3.31}, "lowest_mixture_of_other_formulas": [{"formula": "CrP2", "space_group": "Pnnm", "share_of_atoms": 0.6, "formation_energy_eV_per_atom": -0.419, "structure_is_by_analogy": true}, {"formula": "P", "space_group": "P2/c", "share_of_atoms": 0.4, "formation_energy_eV_per_atom": -0.02, "lies_below_the_elements_reference": true}], "energy_above_that_mixture_meV_per_atom": -60}, "notes_on_the_results": {"notes": ["The crystal's relaxation began in space group P-1 with 30 atoms in the primitive cell, and ended within 0.03 Å of the higher symmetry of space group C2/c.", "Through its 6 P, each Cr shares edges with 2 Cr.", "Another structure of this formula, one built by analogy with a form of MnP₄, in space group Cc, lies 1 meV per atom above the crystal, which counts as a tie, and has nearly the same volume."]}, "run_times": {"relaxation_and_ground_state": ["The learned potential PET-OMat, first guess at the structure, which DFT may not use (30 atoms): 12 s on 4 vCPUs (AMD EPYC).", "r²SCAN single point, 79 runs: from 15 s (30 atoms, 84 k-points, spin-polarised, light settings) to 4.1 min (30 atoms, 240 k-points, spin-polarised) on 16 vCPUs, summing to 90 min.", "r²SCAN relaxation, 17 runs (spin-polarised): from 53 s (30 atoms, 84 k-points, 4 steps) to 9.6 min (30 atoms, 112 k-points, 13 steps) on 16 vCPUs, summing to 56 min.", "r²SCAN single point (30 atoms, 70 k-points, spin-polarised, light settings): 15 min on 16 vCPUs (Intel Xeon).", "r²SCAN single point with band energies (30 atoms, 224 k-points, bands at 285 k-points, spin-polarised): 4.0 min on 16 vCPUs (Intel Xeon).", "Together these used 44 vCPU-hours."]}}